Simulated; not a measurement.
{"formula": "RbPuGeSe3", "space_group": "P2_1/m", "property": "orbital make-up of the electronic states", "method": {"name": "r²SCAN+rVV10, with Löwdin's projections of the states", "program": "our DFT code", "known_error": "In our tests on 61 crystals, our DFT code and VASP agreed within 0.05 eV on a centre and 1 point on a share nine times in ten, but another choice of orbitals often changes a share by 10 to 60% of itself, and typically moves a centre by 0.1 eV, or by 0.3 for an early metal's d and 0.7 for a metal's p."}, "notes": ["Our DFT code projects the states on free atoms' orbitals, made orthogonal by Löwdin's method, and our own script averages over energy, so counts and shares are approximate.", "A shell's centre is the mean energy of the middle 80% of its filled states, over all its element's atoms, and its marks are the means around their 10% and 90% points. Its count includes its share of the bonds, so a formally empty shell has one too.", "Energies are from the valence-band top, and states are counted down to −12 eV, or −17 for Rb 4p, Pu 6d, Ge 4s, Ge 4p and Se 4p. A shell may have gaps between its marks, so its centre is a mean and needn't be a level. Weight in a distant band can pull a mark far out, and the centre too.", "In reality the 5f states of Pu are much changed by spin–orbit coupling and by correlation, which are left out, so their figures are only a rough guide.", "The shares of the highest filled and the lowest empty state are means over any states that are degenerate with them. Those within 0.3 eV can differ, since a flatter band nearby can outweigh that state.", "The rest of the states lies in shells that aren't named, such as most elements' outer s, or in no orbital, as between the atoms. Most metals' empty p shells aren't projected on, so their neighbours' counts and shares take in part of that weight.", "The d shell of Pu is wide enough to take in part of the neighbours' states, so its weight in the filled states can be too high.", "These states are calculated without spin–orbit coupling, which would split Rb 4p and Se 4p, and could mix or swap the make-up of the band edges.", "The remaining notes are on the crystal's structure and ground state.", "A partly filled 5f shell has several states in r²SCAN, and a calculation can end in one that is up to 0.1 eV per atom above the lowest, with another gap and another ranking of the magnetic orders.", "r²SCAN puts the filled 5f levels of plutonium too high and the empty ones too low, so the real gap may be much wider than r²SCAN's.", "The ground state's two gaps alone don't show whether spin–orbit coupling has inverted the bands.", "With spin–orbit coupling a gap in r²SCAN+rVV10 is usually too narrow, unless the bands are inverted, so it needn't be nearer the real one than the gap without.", "r²SCAN+rVV10 can choose the wrong magnetic order, or give one to a crystal that really has none."], "caution": "The crystal's structure or ground state is in some doubt; see the notes after the results.", "structure": {"cell": {"a": 8.746, "b": 4.067, "c": 11.242, "beta": 108.07}, "sites": [["Rb", "2e", 0.2428, 0.25, 0.287], ["Pu", "2e", 0.6445, 0.25, 0.1582], ["Ge", "2e", 0.1247, 0.25, 0.5574], ["Se", "2e", 0.1004, 0.25, 0.768], ["Se", "2e", 0.6014, 0.25, 0.8923], ["Se", "2e", 0.6759, 0.25, 0.4276]], "relaxed_in": "r²SCAN+rVV10", "starting_structure": "a calculated one from the Alexandria database"}, "values": {"filled_shells": {"Rb 4p": {"electrons_per_atom": 6.0, "centre_eV": -11.53, "lower_mark_eV": -11.8, "upper_mark_eV": -11.4}, "Pu 6d": {"electrons_per_atom": 2.0, "centre_eV": null, "lower_mark_eV": null, "upper_mark_eV": -1.8}, "Pu 5f": {"electrons_per_atom": 5.3, "centre_eV": -0.71, "lower_mark_eV": -2.0, "upper_mark_eV": -0.1}, "Ge 4s": {"electrons_per_atom": 1.7, "centre_eV": -7.63, "lower_mark_eV": -12.1, "upper_mark_eV": -1.5}, "Ge 4p": {"electrons_per_atom": 2.1, "centre_eV": null, "lower_mark_eV": null, "upper_mark_eV": -1.7}, "Se 4p": {"electrons_per_atom": 4.6, "centre_eV": -2.68, "lower_mark_eV": -4.4, "upper_mark_eV": -1.5}}, "shares_within_0.3_eV_of_the_valence_band_top_percent": {"Pu 5f": 88, "Se 4p": 9, "Pu 6d": 1, "Ge 4p": 1, "Ge 4s": 1, "the rest": 1}, "shares_within_0.3_eV_of_the_conduction_band_bottom_percent": {"Pu 5f": 82, "Ge 4p": 6, "Se 4p": 5, "Pu 6d": 3, "Ge 4s": 1, "the rest": 3}, "shares_of_the_highest_filled_state_percent": {"Pu 5f": 85, "Se 4p": 13, "Pu 6d": 1, "Ge 4p": 1, "the rest": 1}, "shares_of_the_lowest_empty_state_percent": {"Ge 4p": 53, "Se 4p": 16, "Ge 4s": 11, "Pu 5f": 2, "Pu 6d": 1, "the rest": 17}, "other_spins_edge_below_the_valence_band_top_eV": 0.67, "other_spins_edge_above_the_conduction_band_bottom_eV": 0.02, "top_and_bottom_have_opposite_spins": true}, "ground_state": {"method": "r²SCAN+rVV10", "program": "our DFT code", "energy_above_hull_meV_per_atom": 47, "magnetic_order": "ferromagnetic", "kind_of_order_is_decided_in_this_method": false}, "notes_on_the_results": {"notes": ["Part of Pu 6d lies far down, among the s bands, which pull its lower mark down to −13.0 eV, and can pull its centre too, which comes out at −4.61 eV, so neither is given as a value.", "Part of Ge 4p lies far down, among the s bands, which pull its lower mark down to −11.9 eV, and can pull its centre too, which comes out at −4.35 eV, so neither is given as a value.", "The highest energy at which Rb 4p holds most of the states is −11.34 eV, and the next band begins 2.45 eV above that.", "The remaining notes are on the crystal's structure and ground state.", "The ground state's moments on plutonium are the spins alone, without the orbital moments that spin–orbit coupling brings. The real moments on plutonium, and their order, may be quite different, or they may vanish.", "The magnetic order is undecided, since the lowest states are too close to rank with confidence.", "The gap depends on the order: in r²SCAN+rVV10 and on the same k-points, another state, with opposed spins and no net moment, has a gap that is 0.07 eV wider."]}, "run_times": {"this_property": ["Our DFT code, r²SCAN+rVV10 single point with density of states (24 atoms, 48 k-points, 294-point k-mesh for the density of states, spin-polarised): 18 min on 16 vCPUs (Intel Xeon)."]}}